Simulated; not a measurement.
{"series": "Ions by the loss of H from MHFCl2, in the gas", "what_changes": "the central atom, M", "about": "These values are gathered from the members' own records, and the series may have further members that aren't given here. A pair of members is compared in the methods that have both. The methods disagree on it if two put it in opposite orders, each by more than any stated margin, and it's otherwise too close to tell if one is within that margin. Signs are counted likewise. A percentage is null where the mean size is within the margin. Agreement between methods doesn't show that they're right.", "quantities": [{"quantity": "the threshold at 0 K of dissociative attachment, with the electron on what is lost, in eV", "methods_and_checks": ["A threshold is the least energy that an electron has to bring for the parts at rest, with no barrier or resonance calculated, and a negative one means that the step gives out energy. Single points in PySCF, in a triple-zeta basis with diffuse functions (quadruple zeta for CCSD(T)), on ωB97X-D3(BJ) structures, with a shared spin–orbit shift and, unless the value is vertical, zero-point energy. A member may never have been made. Each ion has the lowest form that any start reached. Other isomers weren't searched for, and may lie lower. Thresholds of attachment aren't checked against measurements."], "members": [{"member": "e⁻ + CHFCl2 → CFCl2 + H⁻", "ωB97M-V": 3.37, "PBE0-D3(BJ)": 3.34, "r²SCAN-D4": 3.19, "B2GP-PLYP-D3(BJ)": 3.52, "CCSD(T)": 3.43}, {"member": "e⁻ + SiHFCl2 → SiFCl2 + H⁻", "ωB97M-V": 3.27, "PBE0-D3(BJ)": 3.21, "r²SCAN-D4": 3.11, "B2GP-PLYP-D3(BJ)": 3.42, "CCSD(T)": 3.33}, {"member": "e⁻ + GeHFCl2 → GeFCl2 + H⁻", "ωB97M-V": 2.61, "PBE0-D3(BJ)": 2.67, "r²SCAN-D4": 2.57, "B2GP-PLYP-D3(BJ)": 2.84, "CCSD(T)": 2.78}], "agreement": {"margin": 0.05, "all methods": {"on_each_member's_sign": {"agree": 3, "disagree": 0}, "on_each_pair's_order": {"agree": 3, "disagree": 0}}, "PBE0-D3(BJ) against ωB97M-V": {"on_each_member's_sign": {"agree": 3, "disagree": 0}, "on_each_pair's_order": {"agree": 3, "disagree": 0}, "mean_difference": -0.01, "mean_absolute_difference_as_percent_of_the_mean_size": 1.6, "mean_absolute_difference_in_changes_between_members_as_percent_of_their_mean_size": 15.8}, "r²SCAN-D4 against ωB97M-V": {"on_each_member's_sign": {"agree": 3, "disagree": 0}, "on_each_pair's_order": {"agree": 3, "disagree": 0}, "mean_difference": -0.127, "mean_absolute_difference_as_percent_of_the_mean_size": 4.1, "mean_absolute_difference_in_changes_between_members_as_percent_of_their_mean_size": 18.4}, "B2GP-PLYP-D3(BJ) against ωB97M-V": {"on_each_member's_sign": {"agree": 3, "disagree": 0}, "on_each_pair's_order": {"agree": 3, "disagree": 0}, "mean_difference": 0.177, "mean_absolute_difference_as_percent_of_the_mean_size": 5.7, "mean_absolute_difference_in_changes_between_members_as_percent_of_their_mean_size": 10.5}, "CCSD(T) against ωB97M-V": {"on_each_member's_sign": {"agree": 3, "disagree": 0}, "on_each_pair's_order": {"agree": 3, "disagree": 0}, "mean_difference": 0.0967, "mean_absolute_difference_as_percent_of_the_mean_size": 3.1, "mean_absolute_difference_in_changes_between_members_as_percent_of_their_mean_size": 14.5}}}, {"quantity": "the threshold at 0 K of dissociative ionisation, in eV", "methods_and_checks": ["A threshold is the least energy that an electron has to bring for the parts at rest, with no barrier or resonance calculated, and a negative one means that the step gives out energy. Single points in PySCF, in a triple-zeta basis with diffuse functions (quadruple zeta for CCSD(T)), on ωB97X-D3(BJ) structures, with a shared spin–orbit shift and, unless the value is vertical, zero-point energy. A member may never have been made. Each ion has the lowest form that any start reached. Other isomers weren't searched for, and may lie lower. The check that follows covers only the members that are marked as within it. On 16 measured thresholds of dissociative ionisation (of halomethanes, three hydrides and three carbonyls), ωB97M-V is off by a mean of 0.25 eV (2.1%), which passes the limit of 3% that was set beforehand, as do its trends."], "members": [{"member": "e⁻ + CHFCl2 → CFCl2⁺ + H + 2 e⁻", "note": "It's within the check.", "ωB97M-V": 12.22, "PBE0-D3(BJ)": 12.16, "r²SCAN-D4": 12.09, "B2GP-PLYP-D3(BJ)": 12.21, "CCSD(T)": 12.35}, {"member": "e⁻ + SiHFCl2 → SiFCl2⁺ + H + 2 e⁻", "ωB97M-V": 12.08, "PBE0-D3(BJ)": 12.05, "r²SCAN-D4": 12.07, "B2GP-PLYP-D3(BJ)": 12.06, "CCSD(T)": 12.17}, {"member": "e⁻ + GeHFCl2 → GeFCl2⁺ + H + 2 e⁻", "ωB97M-V": 12.25, "PBE0-D3(BJ)": 12.18, "r²SCAN-D4": 12.24, "B2GP-PLYP-D3(BJ)": 12.21, "CCSD(T)": 12.32}], "agreement": {"margin": 0.05, "all methods": {"on_each_member's_sign": {"agree": 3, "disagree": 0}, "on_each_pair's_order": {"agree": 1, "disagree": 0, "too_close_to_tell": 2}}, "PBE0-D3(BJ) against ωB97M-V": {"on_each_member's_sign": {"agree": 3, "disagree": 0}, "on_each_pair's_order": {"agree": 2, "disagree": 0, "too_close_to_tell": 1}, "mean_difference": -0.0533, "mean_absolute_difference_as_percent_of_the_mean_size": 0.4, "mean_absolute_difference_in_changes_between_members_as_percent_of_their_mean_size": 23.5}, "r²SCAN-D4 against ωB97M-V": {"on_each_member's_sign": {"agree": 3, "disagree": 0}, "on_each_pair's_order": {"agree": 1, "disagree": 0, "too_close_to_tell": 2}, "mean_difference": -0.05, "mean_absolute_difference_as_percent_of_the_mean_size": 0.4, "mean_absolute_difference_in_changes_between_members_as_percent_of_their_mean_size": 70.6}, "B2GP-PLYP-D3(BJ) against ωB97M-V": {"on_each_member's_sign": {"agree": 3, "disagree": 0}, "on_each_pair's_order": {"agree": 2, "disagree": 0, "too_close_to_tell": 1}, "mean_difference": -0.0233, "mean_absolute_difference_as_percent_of_the_mean_size": 0.2, "mean_absolute_difference_in_changes_between_members_as_percent_of_their_mean_size": 17.6}, "CCSD(T) against ωB97M-V": {"on_each_member's_sign": {"agree": 3, "disagree": 0}, "on_each_pair's_order": {"agree": 2, "disagree": 0, "too_close_to_tell": 1}, "mean_difference": 0.0967, "mean_absolute_difference_as_percent_of_the_mean_size": 0.8, "mean_absolute_difference_in_changes_between_members_as_percent_of_their_mean_size": 35.3}}}, {"quantity": "the threshold at 0 K of dissociative attachment, with the electron on what remains, in eV", "methods_and_checks": ["A threshold is the least energy that an electron has to bring for the parts at rest, with no barrier or resonance calculated, and a negative one means that the step gives out energy. Single points in PySCF, in a triple-zeta basis with diffuse functions (quadruple zeta for CCSD(T)), on ωB97X-D3(BJ) structures, with a shared spin–orbit shift and, unless the value is vertical, zero-point energy. A member may never have been made. Each ion has the lowest form that any start reached. Other isomers weren't searched for, and may lie lower. Thresholds of attachment aren't checked against measurements."], "members": [{"member": "e⁻ + CHFCl2 → CFCl2⁻ + H", "ωB97M-V": 2.06, "PBE0-D3(BJ)": 2.09, "r²SCAN-D4": 1.94, "B2GP-PLYP-D3(BJ)": 2.07, "CCSD(T)": 2.06}, {"member": "e⁻ + SiHFCl2 → SiFCl2⁻ + H", "ωB97M-V": 1.12, "PBE0-D3(BJ)": 1.12, "r²SCAN-D4": 1.23, "B2GP-PLYP-D3(BJ)": 1.2, "CCSD(T)": 1.26}, {"member": "e⁻ + GeHFCl2 → GeFCl2⁻ + H", "ωB97M-V": -0.5, "PBE0-D3(BJ)": -0.47, "r²SCAN-D4": -0.45, "B2GP-PLYP-D3(BJ)": -0.44, "CCSD(T)": -0.34}], "agreement": {"margin": 0.05, "all methods": {"on_each_member's_sign": {"agree": 3, "disagree": 0}, "on_each_pair's_order": {"agree": 3, "disagree": 0}}, "PBE0-D3(BJ) against ωB97M-V": {"on_each_member's_sign": {"agree": 3, "disagree": 0}, "on_each_pair's_order": {"agree": 3, "disagree": 0}, "mean_difference": 0.02, "mean_absolute_difference_as_percent_of_the_mean_size": 1.6, "mean_absolute_difference_in_changes_between_members_as_percent_of_their_mean_size": 1.2}, "r²SCAN-D4 against ωB97M-V": {"on_each_member's_sign": {"agree": 3, "disagree": 0}, "on_each_pair's_order": {"agree": 3, "disagree": 0}, "mean_difference": 0.0133, "mean_absolute_difference_as_percent_of_the_mean_size": 7.6, "mean_absolute_difference_in_changes_between_members_as_percent_of_their_mean_size": 9.0}, "B2GP-PLYP-D3(BJ) against ωB97M-V": {"on_each_member's_sign": {"agree": 3, "disagree": 0}, "on_each_pair's_order": {"agree": 3, "disagree": 0}, "mean_difference": 0.05, "mean_absolute_difference_as_percent_of_the_mean_size": 4.1, "mean_absolute_difference_in_changes_between_members_as_percent_of_their_mean_size": 2.7}, "CCSD(T) against ωB97M-V": {"on_each_member's_sign": {"agree": 3, "disagree": 0}, "on_each_pair's_order": {"agree": 3, "disagree": 0}, "mean_difference": 0.1, "mean_absolute_difference_as_percent_of_the_mean_size": 8.2, "mean_absolute_difference_in_changes_between_members_as_percent_of_their_mean_size": 6.2}}}]}